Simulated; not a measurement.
{"step": "chd* → cyclo[CH2CHCHCHCHCH]* + H*", "abbreviations": {"chd": "1,3-cyclohexadiene, C6H8"}, "face": "Co(0001)", "about": "Part of a network of reactions for the thermal atomic layer deposition of Co on itself. The slab was cut from the crystal at rev-vdW-DF2's lattice (a = 2.478, c = 4.003 Å), and is 6.0 Å thick, with its lowest 50% of atoms held. It's a magnet in rev-vdW-DF2, with up to 1.7 μB on an atom, and the learned potentials that proposed its structures take no spin. In rev-vdW-DF2's tests of this slab with Cl, CO and an adatom, a finer k-mesh than the energies' moved an energy of adsorption by up to 0.02 eV (1.2%), a wider cell (where the site was the same) by 0.01 eV (0.7%), and more held layers by 0.02 eV (0.9%), where the percentages are of those energies' mean size. r²SCAN+rVV10 makes the clean slab a stronger magnet than rev-vdW-DF2 does (1.80 μB an atom against 1.67), and can stand apart on it: counted from CH₄ and H₂, it puts a C atom 0.67 eV higher, against at most 0.13 on the pure metals without spin.", "method": "Plane-wave PAW DFT in our DFT code. rev-vdW-DF2 made the structures and vibrations, from starts that learned potentials proposed, and r²SCAN+rVV10, optB88-vdW and RPBE are single points on those structures. optB88-vdW is close kin to rev-vdW-DF2, so their agreement shows little, and RPBE has no dispersion, so it binds large fragments too weakly. A star marks what is adsorbed. Each fragment is alone in its cell on a clean face, where a film that grows is crowded and rough. Energies are electronic, with no zero-point energy unless they say so. The slab is Co64, with its lowest 32 atoms held, in a cell of 0.85 nm² by 22.5 Å, with a dipole correction. Its k-mesh is 2×2 shifted for structures and 3×3 shifted for energies, which are extrapolated from a Gaussian smearing of 0.2 eV. Each energy had a search for lower electronic states. rev-vdW-DF2's also tested for a magnet, and the other methods have spin only where it found one. Wavenumbers are with the slab held still, so by the reduced mass the stretch of a bond to one of its atoms is too low, by up to about half where that atom is much the lighter. Reactants and products are each at their lowest found, and apart, from runs that aren't among those timed here. Free molecules and solids were relaxed in rev-vdW-DF2 too, in cells and meshes of their own, and each method has one cutoff for them and the slab. Atoms count as bonded within 1.22 times the sum of their covalent radii plus 0.1 Å, and hollows of different stacking aren't told apart.", "search": "The learned potential PET-MAD began 18 scans and 40 guesses with the bonds half made, and refined the lowest, which it also tried at 24 other places. Another learned potential climbed from 32 copies of the lowest tops. DFT tried 3 of the lowest paths, and a lower one may exist. Moves between sites and conformers are taken to be faster than the step. One calculator jumped between all these structures, which is the likely cause of any warning on its trajectory's energy.", "known_errors": ["Against 15 barriers of small molecules on Ru, Rh, Ir and NiAl, derived from measurements (three are those of functionals that match molecular beams, one of them RPBE), the mean absolute error was 0.41 eV (46% of the mean size) in rev-vdW-DF2, 0.50 (55%) in r²SCAN+rVV10, 0.35 (39%) in optB88-vdW and 0.16 (18%) in RPBE. On average rev-vdW-DF2 put the 7 from the gas 0.56 eV (77%) too low, the 5 splittings on the surface 0.29 eV (31%) too low and the 3 recombinations 0.28 eV (22%) too high. In rev-vdW-DF2, 29 differences between them of over 0.2 eV (0.87 on average) were 58% off, and 86% had the right sign. So rev-vdW-DF2 missed our pass mark (0.2 eV and 25%, with differences under 50% off and 85% right in sign). RPBE met it. Trends between faces are barely tested. No measured case had a halogen, a precursor or a large ligand, or was on Mo or a silicide.", "A random 162 steps were searched again on PET-MAD alone, about three times as hard and from another seed. In rev-vdW-DF2 its top was over 0.1 eV lower (about 14% of a typical barrier) in 24, and that much higher in 11. Only 10 of the lower ones were converged saddles that lead to the products, and those were at most 0.5 eV lower.", "As a test of the program alone, VASP made r²SCAN+rVV10 single points on the same structures for 1099 steps of smaller fragments without spin. Its barriers differed from our DFT code's by a mean 0.004 eV (0.6% of their mean size), and by at most 0.03."], "outcome": "The top is a saddle that was converged on DFT's forces, with a negative curvature along its mode. DFT relaxations from its two sides gave the structures before and after it. Those could stop at 0.05 eV/Å, so either may be a shelf and no true minimum.", "top_above_the_reactants_eV": {"rev-vdW-DF2": 0.12, "r²SCAN+rVV10": 0.08, "optB88-vdW": 0.2, "RPBE": 0.25, "range": "0.17 eV, 105% of their mean size (0.12 eV without RPBE)"}, "top_above_the_free_molecule_eV": {"rev-vdW-DF2": -1.64, "r²SCAN+rVV10": -1.81, "optB88-vdW": -1.4, "RPBE": 0.27, "range": "2.08 eV, 163% of their mean size (0.41 eV without RPBE)", "signs": "differ, but only by RPBE's"}, "reaction_energy_eV": {"rev-vdW-DF2": -0.52, "r²SCAN+rVV10": -0.55, "optB88-vdW": -0.48, "RPBE": -0.37, "range": "0.18 eV, 38% of their mean size (0.07 eV without RPBE)", "signs": "agree"}, "rates": {"about": "By transition-state theory, at kT/h over the highest in free energy of the top and the two sides, with no tunnelling, diffusion or count of equivalent paths. Where two fragments meet, a constant is per site, and is to be multiplied by both coverages. The adsorbate's atoms vibrate harmonically on a rigid slab, with imaginary modes and those under 50 cm⁻¹ raised to that, which understates the entropy of what is loosely bound.", "°C": [200, 300, 400], "forward": {"rev-vdW-DF2_zero_point_change_to_the_top_eV": -0.13, "rev-vdW-DF2_prefactor_over_the_top_at_300_°C_per_s": "4.5e+12", "log10_rate_constant_per_s": {"rev-vdW-DF2": [12.6, 12.7, 12.7], "r²SCAN+rVV10": [13.0, 13.0, 13.0], "optB88-vdW": [11.8, 12.0, 12.2], "RPBE": [11.3, 11.6, 11.8], "range": [1.7, 1.4, 1.2], "range_without_RPBE": [1.2, 1.0, 0.8]}}, "backward": {"rev-vdW-DF2_zero_point_change_to_the_top_eV": -0.01, "rev-vdW-DF2_prefactor_over_the_top_at_300_°C_per_s": "6.1e+12", "log10_rate_constant_per_s": {"rev-vdW-DF2": [6.0, 7.2, 8.1], "r²SCAN+rVV10": [6.0, 7.3, 8.2], "optB88-vdW": [5.6, 6.9, 7.8], "RPBE": [6.2, 7.4, 8.2], "range": [0.6, 0.5, 0.4], "range_without_RPBE": [0.4, 0.4, 0.4]}}, "from_the_gas": {"about": "Of an ideal gas that is trapped at every collision, and then either leaves or takes this step, on 15 sites a nm².", "collisions_per_site_and_s_at_10_Pa": [9000.0, 8200.0, 7600.0], "log10_chance_per_collision": {"rev-vdW-DF2": [0.0, 0.0, 0.0], "r²SCAN+rVV10": [0.0, 0.0, 0.0], "optB88-vdW": [0.0, 0.0, 0.0], "RPBE": [-6.8, -6.5, -6.2], "range": [6.8, 6.5, 6.2], "range_without_RPBE": [0.0, 0.0, 0.0]}}}, "in_rev-vdW-DF2": {"apart": {"chd*": "C to 1 Co (×3); C to 2 Co; H to 1 Co", "cyclo[CH2CHCHCHCHCH]*": "C to 1 Co (×5)", "H*": "H to 3 Co"}, "along_the_path": {"before": {"eV_against_the_top_on_the_structures_mesh": -0.08, "parting_C7–H8_Å": 1.16, "bonded": "C to 2 Co; C to 1 Co (×3); H to 1 Co"}, "top": {"eV_against_the_top_on_the_structures_mesh": 0.0, "parting_C7–H8_Å": 1.39, "bonded": "C to 2 Co; C to 1 Co (×4); H to 1 Co"}, "after": {"eV_against_the_top_on_the_structures_mesh": -0.32, "parting_C7–H8_Å": 2.17, "bonded": "C to 2 Co; C to 1 Co (×4); H to 3 Co"}}, "at_the_top": {"bonds_to_the_slab_Å": {"C1–Co(s)": [2.24, 2.37], "C3–Co(s)": [1.98], "C5–Co(s)": [2.18], "C7–Co(s)": [2.13], "H8–Co(s)": [1.61], "C13–Co(s)": [2.02]}, "own_bonds_Å": {"C1–C3": 1.46, "C3–C5": 1.46, "C5–C7": 1.48, "C7–H8": 1.39, "C7–C10": 1.52, "C1–C13": 1.45, "C10–C13": 1.51}, "bader_charge_e": -0.53, "bader_charges_e": {"C1": -0.18, "C3": -0.13, "C5": -0.17, "C7": -0.09, "C10": 0.06, "C13": -0.12}, "work_function_eV": {"clean": 5.21, "with_it": 3.96}, "d_band_centre_of_the_bonded_atoms_when_clean_eV": -1.39, "moment_of_the_cell_μB": {"clean": 106.89, "with_it": 104.78}, "largest_move_of_a_slab_atom_Å": 0.14, "wavenumbers_cm-1": "658i 87 104 121 240 262 284 412 487 514 527 590 669 739 774 826 827 876 899 922 947 994 1039 1078 1103 1111 1169 1222 1259 1313 1324 1346 1353 1417 1638 2828 2857 2903 2943 2992 3012 3044", "structure_Å": "C1 0.00 0.00 1.89; H2 0.92 -0.59 2.08; C3 -1.26 -0.71 2.00; H4 -1.28 -1.71 2.46; C5 -2.49 0.06 1.91; H6 -3.41 -0.48 2.19; C7 -2.47 1.50 2.25; H8 -2.67 2.46 1.26; H9 -3.36 1.82 2.81; C10 -1.16 2.01 2.83; H11 -1.12 1.72 3.90; H12 -1.13 3.11 2.81; C13 0.04 1.43 2.12; H14 1.01 1.82 2.46; Co(s) 1.20 -0.82 0.02; Co(s) 0.01 1.35 0.10; Co(s) -1.30 -0.84 0.02; Co(s) -2.59 1.32 0.13"}}, "notes": ["No barrier was sought between the gas and its adsorbed state."], "run_times": ["a search for a fragment's poses with the learned potential PET-MAD (78 atoms): 1,033 s on 16 vCPUs (Intel Xeon).", "a search for a step's saddles with the learned potential PET-MAD (78 atoms): 1,442 s on 16 vCPUs (AMD EPYC).", "rev-vdW-DF2 search for a saddle and its ends in our DFT code, with the learned potential PET-MAD choosing the steps (78 atoms): 2,239 s on 16 vCPUs (AMD EPYC).", "rev-vdW-DF2 relaxation of a slab in our DFT code (64 atoms): 82 s on 16 vCPUs (Intel Xeon).", "rev-vdW-DF2 single point on a slab in our DFT code, with a search for lower electronic states, 3 runs (64 to 78 atoms): 138 to 350 s each on 16 vCPUs (Intel Xeon).", "r²SCAN+rVV10 single point on a slab in our DFT code, with a search for lower electronic states, 2 runs (64 to 78 atoms): 241 to 354 s each on 16 vCPUs (AMD EPYC).", "optB88-vdW single point on a slab in our DFT code, with a search for lower electronic states, 2 runs (64 to 78 atoms): 277 to 298 s each on 16 vCPUs (Intel Xeon).", "RPBE single point on a slab in our DFT code, with a search for lower electronic states, 2 runs (64 to 78 atoms): 124 to 155 s each on 16 vCPUs (AMD EPYC).", "searches for saddles and their ends with a learned potential, and not DFT (78 atoms): 19 s on one shared H100.", "rev-vdW-DF2 force constants of an adsorbate by finite differences in our DFT code, 3 runs (78 atoms): 462 to 1,704 s each on 16 vCPUs (AMD EPYC, Intel Xeon)."]}